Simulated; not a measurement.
{"formula": "SbAsO3", "space_group": "P2_1/c", "property": "phonon spectrum", "method": {"name": "harmonic phonons by finite displacements in r²SCAN+rVV10", "program": "The DFT code for the forces and phonopy 4.13 for the interpolation, with our own scripts for the force constants and sums", "known_error": "In our tests of r²SCAN on insulators without moments, the highest optical frequency at Γ, without any longitudinal shift, was typically 1.3% from the measured one (91 crystals) and the entropy at 298 K 1.2% (62), with nine in ten within about 6 and 4%, but one soft polar mode was 30% too low."}, "notes": ["The force constants are from frozen waves at 12 distinct wavevectors, on a superlattice that is at least 10 Å across.", "The LO–TO splitting is from Born charges and ε∞ found by perturbation theory with r²SCAN.", "The optical frequencies at Γ are without the shift of the longitudinal modes.", "The sums over the modes are given whether or not the crystal survives to each temperature, and leave out anharmonicity and thermal expansion.", "An instability between the calculated wavevectors could be missed, as could a weak one to a uniform strain.", "The Debye temperature is that of a Debye spectrum with the same mean frequency, and can lie far from the usual one, which rests on the sound waves.", "The dispersion's lines are in the reciprocal axes of the conventional cell, and run from Γ up to the wave that doubles the primitive cell. A point with * is interpolated, which is least sure for the lowest branches, and can make a real mode imaginary. At ζ = 0 the longitudinal modes have their shift for that direction.", "Wavevectors q are in the reciprocal axes of the conventional cell.", "The values leave out spin–orbit coupling.", "The remaining notes are on the crystal's structure and ground state.", "The gap in r²SCAN+rVV10 is typically 20 to 30% too narrow, by our tests."], "caution": "Some of these results are doubtful; see the notes after them.", "structure": {"cell": {"a": 4.553, "b": 13, "c": 6.735, "beta": 127.26}, "sites": [["Sb", "4e", 0.1846, 0.1444, 0.1772], ["As", "4e", 0.2801, 0.094, 0.7442], ["O", "4e", 0.0162, 0.5935, 0.6658], ["O", "4e", 0.1369, 0.2102, 0.5687], ["O", "4e", 0.3452, 0.6396, 0.4526]], "relaxed_in": "r²SCAN+rVV10", "starting_structure": "a measured one from the Crystallography Open Database"}, "values": {"has_imaginary_modes": false, "highest_frequency_cm-1": 812, "optical_frequencies_at_gamma_cm-1": [37, 41, 50, 54, 68, 71, 79, 80, 83, 130, 138, 142, 150, 153, 154, 171, 179, 181, 183, 194, 200, 201, 201, 205, 211, 271, 276, 294, 294, 320, 322, 339, 343, 403, 416, 419, 421, 434, 437, 463, 473, 517, 518, 527, 534, 611, 612, 615, 617, 629, 633, 702, 720, 736, 762, 770, 807], "highest_longitudinal_frequency_at_gamma_cm-1": 812, "frequencies_at_zone_boundary_cm-1": {"q = (0, 1/2, 0)": [21, 21, 26, 26, 37, 37, 65, 65, 74, 74, 82, 82, 133, 133, 151, 151, 159, 159, 170, 170, 189, 189, 196, 196, 203, 203, 207, 207, 273, 273, 296, 296, 323, 323, 341, 341, 418, 418, 420, 420, 436, 436, 473, 473, 517, 517, 532, 532, 612, 612, 616, 616, 631, 631, 720, 720, 766, 766, 809, 809], "q = (0, 0, 1/2)": [44, 44, 51, 51, 58, 58, 63, 63, 88, 88, 91, 91, 132, 132, 150, 150, 167, 167, 185, 185, 188, 188, 193, 193, 196, 196, 197, 197, 287, 287, 294, 294, 321, 321, 331, 331, 408, 408, 417, 417, 442, 442, 452, 452, 541, 541, 561, 561, 613, 613, 616, 616, 669, 669, 696, 696, 758, 758, 792, 792], "q = (0, 1/2, 1/2)": [45, 45, 53, 53, 56, 56, 65, 65, 86, 86, 91, 91, 135, 135, 142, 142, 177, 177, 179, 179, 190, 190, 193, 193, 195, 195, 197, 197, 288, 288, 293, 293, 323, 323, 330, 330, 409, 409, 415, 415, 447, 447, 448, 448, 541, 541, 559, 559, 613, 613, 617, 617, 670, 670, 694, 694, 761, 761, 791, 791], "q = (1/2, 0, 0)": [47, 52, 60, 63, 67, 75, 81, 84, 85, 92, 97, 97, 102, 105, 109, 121, 147, 162, 180, 184, 187, 189, 209, 212, 217, 217, 218, 218, 269, 278, 303, 306, 324, 328, 330, 335, 410, 417, 418, 422, 451, 462, 474, 482, 505, 510, 511, 511, 615, 617, 626, 626, 688, 708, 722, 727, 751, 765, 771, 773], "q = (1/2, 1/2, 0)": [48, 48, 61, 61, 72, 72, 84, 84, 87, 87, 96, 96, 105, 105, 113, 113, 156, 156, 181, 181, 189, 189, 211, 211, 218, 218, 218, 218, 273, 273, 304, 304, 327, 327, 332, 332, 413, 413, 420, 420, 457, 457, 478, 478, 507, 507, 511, 511, 616, 616, 626, 626, 697, 697, 726, 726, 759, 759, 772, 772], "q = (1/2, 0, 1/2)": [61, 61, 66, 66, 74, 74, 74, 74, 84, 84, 95, 95, 136, 136, 143, 143, 150, 150, 172, 172, 191, 191, 198, 198, 211, 211, 218, 218, 290, 290, 299, 299, 325, 325, 331, 331, 430, 430, 439, 439, 446, 446, 449, 449, 504, 504, 506, 506, 619, 619, 620, 620, 709, 709, 729, 729, 755, 755, 781, 781], "q = (1/2, 1/2, 1/2)": [62, 62, 65, 65, 73, 73, 74, 74, 84, 84, 95, 95, 137, 137, 139, 139, 153, 153, 171, 171, 193, 193, 198, 198, 211, 211, 216, 216, 294, 294, 296, 296, 327, 327, 330, 330, 432, 432, 437, 437, 447, 447, 449, 449, 505, 505, 506, 506, 619, 619, 620, 620, 712, 712, 722, 722, 762, 762, 779, 779]}, "dispersion_cm-1": {"(ζ, 0, 0)": {"ζ = 0": [0, 0, 0, 37, 41, 50, 54, 68, 71, 79, 80, 84, 130, 138, 142, 150, 153, 154, 171, 179, 181, 185, 194, 200, 201, 201, 211, 223, 271, 277, 294, 295, 320, 322, 339, 343, 403, 416, 419, 434, 437, 452, 463, 473, 518, 521, 527, 534, 612, 615, 617, 624, 629, 702, 720, 728, 736, 762, 787, 807], "ζ = 1/4*": [29, 41, 54, 57, 65, 68, 70, 79, 79, 83, 84, 86, 113, 120, 124, 152, 155, 176, 176, 179, 184, 186, 186, 195, 209, 210, 211, 215, 283, 289, 292, 294, 318, 325, 329, 338, 414, 421, 428, 430, 447, 460, 466, 471, 511, 515, 520, 527, 612, 616, 620, 621, 689, 691, 712, 728, 754, 756, 776, 794], "ζ = 1/2": [47, 52, 60, 63, 67, 75, 81, 84, 85, 92, 97, 97, 102, 105, 109, 121, 147, 162, 180, 184, 187, 189, 209, 212, 217, 217, 218, 218, 269, 278, 303, 306, 324, 328, 330, 335, 410, 417, 418, 422, 451, 462, 474, 482, 505, 510, 511, 511, 615, 617, 626, 626, 688, 708, 722, 727, 751, 765, 771, 773]}, "(0, ζ, 0)": {"ζ = 0": [0, 0, 0, 37, 41, 54, 54, 68, 71, 79, 80, 83, 130, 139, 150, 152, 153, 154, 171, 181, 183, 185, 196, 200, 201, 201, 205, 211, 271, 275, 294, 298, 320, 327, 339, 343, 416, 419, 419, 421, 434, 437, 473, 474, 517, 518, 527, 538, 611, 612, 615, 617, 629, 633, 719, 720, 762, 770, 807, 812], "ζ = 1/4*": [11, 13, 18, 33, 35, 49, 59, 70, 70, 78, 80, 83, 131, 137, 150, 151, 155, 158, 169, 176, 187, 187, 196, 197, 202, 203, 205, 210, 272, 275, 295, 298, 321, 326, 339, 343, 416, 419, 419, 421, 435, 437, 473, 473, 517, 518, 529, 536, 612, 612, 616, 617, 629, 632, 720, 720, 763, 768, 808, 811], "ζ = 1/2": [21, 21, 26, 26, 37, 37, 65, 65, 74, 74, 82, 82, 133, 133, 151, 151, 159, 159, 170, 170, 189, 189, 196, 196, 203, 203, 207, 207, 273, 273, 296, 296, 323, 323, 341, 341, 418, 418, 420, 420, 436, 436, 473, 473, 517, 517, 532, 532, 612, 612, 616, 616, 631, 631, 720, 720, 766, 766, 809, 809]}, "(0, 0, ζ)": {"ζ = 0": [0, 0, 0, 37, 41, 50, 54, 68, 71, 79, 80, 87, 130, 138, 142, 150, 153, 154, 171, 179, 181, 183, 194, 201, 201, 203, 205, 211, 271, 276, 294, 295, 320, 322, 339, 344, 403, 416, 419, 424, 437, 444, 463, 473, 518, 527, 534, 566, 612, 612, 615, 617, 629, 684, 702, 720, 736, 762, 792, 807], "ζ = 1/4*": [20, 30, 45, 46, 54, 55, 63, 66, 73, 81, 85, 87, 132, 139, 141, 155, 158, 165, 168, 179, 184, 186, 193, 195, 197, 199, 204, 212, 275, 281, 295, 300, 317, 323, 333, 338, 404, 417, 418, 421, 435, 448, 453, 461, 532, 534, 549, 565, 612, 612, 617, 617, 644, 687, 690, 709, 747, 762, 791, 798], "ζ = 1/2": [44, 44, 51, 51, 58, 58, 63, 63, 88, 88, 91, 91, 132, 132, 150, 150, 167, 167, 185, 185, 188, 188, 193, 193, 196, 196, 197, 197, 287, 287, 294, 294, 321, 321, 331, 331, 408, 408, 417, 417, 442, 442, 452, 452, 541, 541, 561, 561, 613, 613, 616, 616, 669, 669, 696, 696, 758, 758, 792, 792]}}, "density_of_states": {"bin_width_cm-1": 50, "percent_of_modes": [4, 16, 7, 13, 7, 5, 8, 0, 9, 4, 6, 0, 7, 2, 4, 6, 0]}, "mean_frequency_cm-1": 334, "mean_frequency_by_element_cm-1": {"Sb": 155, "As": 241, "O": 425}, "debye_temperature_of_the_mean_frequency_K": 641, "widest_gap_cm-1": 59, "branch_groups": [{"branches": 28, "range_cm-1": [0, 233], "kinetic_energy_percent": {"Sb": 37, "O": 35, "As": 29}}, {"branches": 4, "range_cm-1": [269, 309], "kinetic_energy_percent": {"O": 65, "As": 27}}, {"branches": 4, "range_cm-1": [316, 344], "kinetic_energy_percent": {"O": 72, "As": 21}}, {"branches": 8, "range_cm-1": [403, 482], "kinetic_energy_percent": {"O": 81, "Sb": 10}}, {"branches": 4, "range_cm-1": [504, 568], "kinetic_energy_percent": {"O": 85, "As": 11}}, {"branches": 12, "range_cm-1": [608, 812], "kinetic_energy_percent": {"O": 91}}], "zero_point_energy_meV_per_atom": 62.2, "vibrational_free_energy_meV_per_atom": {"50 K": 62, "100 K": 59, "200 K": 46, "298 K": 25, "600 K": -76, "1000 K": -264}, "vibrational_entropy_J_per_K_mol_atoms": {"50 K": 3.0, "100 K": 8.0, "200 K": 16.8, "298 K": 23.9, "600 K": 39.0, "1000 K": 51.1}, "isochoric_heat_capacity_J_per_K_mol_atoms": {"50 K": 4.9, "100 K": 9.7, "200 K": 15.9, "298 K": 19.4, "600 K": 23.2, "1000 K": 24.3}, "isochoric_specific_heat_at_298_K_J_per_g_K": 0.396, "mean_on_site_force_constant_N_per_m": {"Sb": 296, "As": 399, "O": 217}, "rms_displacement_along_one_axis_at_298_K_Å": {"Sb": 0.107, "As": 0.105, "O": 0.129}, "rms_displacement_along_one_axis_at_0_K_Å": {"Sb": 0.039, "As": 0.041, "O": 0.064}, "rms_displacement_by_axis_at_298_K_Å": {"Sb": {"a": 0.103, "b": 0.119, "c": 0.108}, "As": {"a": 0.103, "b": 0.106, "c": 0.098}, "O": {"a": 0.121, "b": 0.148, "c": 0.116}}}, "ground_state": {"method": "r²SCAN+rVV10", "program": "dft", "energy_above_hull_meV_per_atom": 0, "magnetic_order": "none"}, "notes_on_the_results": {"notes": ["The zone's boundary is listed only where a wave doubles the cell. The softest mode there has 48% of its kinetic energy on Sb, 30% on As and 22% on O.", "The displacements are rough, since they rest on long waves that slide layers, chains or molecules past one another."]}, "run_times": {"this_property": ["r²SCAN+rVV10 single point, 199 runs: from 8 s (20 atoms, 64 k-points) to 62 s (80 atoms, 16 k-points) on 16 vCPUs, summing to 97 min.", "r²SCAN DFPT permittivity and Born charges with their ground state (20 atoms, 30 k-points, further k-points of its own for the field's response): 19 s on 16 vCPUs (AMD EPYC).", "phonopy, phonon spectrum and thermal properties from given force constants (20 atoms): 6 s on 4 vCPUs (AMD EPYC).", "phonopy, phonon density of states from given force constants (20 atoms): 3 s on 4 vCPUs (AMD EPYC).", "phonopy, phonon dispersion from given force constants (20 atoms): 2 s on 4 vCPUs (AMD EPYC).", "Together these used 26 vCPU-hours."]}}